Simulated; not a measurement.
{"formula": "BaPd2Ga2", "space_group": "I4/mmm", "property": "relaxed structure and formation energy", "method": {"name": "r²SCAN", "program": "dft", "known_error": "On alloys and other crystals with few anions or none in our tests, it missed measured formation enthalpies by 0.05 eV per atom and volumes by 1.5% on average. Its competing phases and elements may have used any of our builds. Put on one zero, their energies agreed within 0.13 meV per atom in nine of ten, but about one magnetic run in fifty ended in another state."}, "notes": ["A learned potential took the relaxation's first steps, and DFT finished it. No distortion of lower symmetry was looked for, except any that an order of spins or orbitals brings, so the crystal may be unstable against one.", "The hull is built from a list of measured and predicted phases of these elements, in the same method. Most of those were relaxed by a learned potential and then loosely by DFT, which in a few left the potential's cell as it was.", "In our tests the cohesive energies of 22 transition metals missed by 0.4 eV per atom on average, and a compound carries its elements' errors in proportion.", "The states at the Fermi level are averaged over about 0.1 eV.", "The formation energy is relative to bcc Ba, fcc Pd (ferromagnetic in r²SCAN, unlike the real metal; the moments lower that metal by about 10 meV per Pd atom) and α-Ga."], "structure": {"cell": {"a": 4.425, "c": 11.067}, "sites": [["Ba", "2a", 0, 0, 0], ["Pd", "4e", 0, 0, 0.3664], ["Ga", "4d", 0, 0.5, 0.25]], "relaxed_in": "r²SCAN", "before_relaxation": {"source": "a calculated one from the Alexandria database", "space_group": "I4/mmm", "cell": {"a": 4.466, "c": 11.142}, "sites": [["Ba", "2a", 0, 0, 0], ["Pd", "4e", 0, 0, 0.3677], ["Ga", "4d", 0, 0.5, 0.25]]}}, "values": {"formation_energy_eV_per_atom": -0.643, "energy_above_hull_meV_per_atom": 96, "cohesive_energy_eV_per_atom": 3.83, "band_gap_eV": 0.0, "states_at_fermi_level_per_eV_per_atom": 0.55, "unenhanced_sommerfeld_coefficient_mJ_per_K2_per_mol_of_atoms": 1.29, "density_g_per_cm3": 7.5, "volume_Å3_per_atom": 21.67, "magnetic_order": "none", "dimensions_of_bonding": 3, "is_polar": false, "nearest_neighbours_Å": {"Pd–Ga": 2.56, "Ba–Pd": 3.46}, "neighbours": {"Ba": "8 Pd at 3.46 Å and 8 Ga at 3.54 Å", "Pd": "4 Ga at 2.56 Å, 1 Pd at 2.96 Å and 4 Ba at 3.46 Å", "Ga": "4 Pd at 2.56 Å, 4 Ga at 3.13 Å and 4 Ba at 3.54 Å"}, "lowest_mixture_of_other_formulas": [{"formula": "BaPd3Ga2", "space_group": "Imma", "share_of_atoms": 0.8, "formation_energy_eV_per_atom": -0.776, "structure_is_from": "our own calculations"}, {"formula": "BaGa2", "space_group": "P6/mmm", "share_of_atoms": 0.2, "formation_energy_eV_per_atom": -0.577, "structure_is_from": "the Materials Project"}], "energy_above_that_mixture_meV_per_atom": 93}, "notes_on_the_results": {"notes": ["The crystal lies 96 meV per atom above another structure of this formula, one built by analogy with a form of BaPt₂Ga₂, in space group P2_1/c. That structure has a formation energy of −0.739 eV per atom and 23.0 Å³ per atom, and is listed with 20 atoms in its primitive cell. On its own mesh of k-points, that structure's gap is zero in r²SCAN.", "No lower state came from starting with parallel or opposed spins."]}, "run_times": {"relaxation_and_ground_state": ["The learned potential PET-MAD, first guess at the structure, which DFT may not use (5 atoms): 11 s on 4 vCPUs (Intel Xeon).", "r²SCAN single point, 11 runs: from 8 s (5 atoms, 288 k-points, light settings) to 20 s (10 atoms, 144 k-points, spin-polarised, light settings) on 4 vCPUs (Intel Xeon), summing to 2.6 min.", "r²SCAN relaxation (5 atoms, 400 k-points, 6 steps): 18 s on 4 vCPUs (Intel Xeon).", "r²SCAN single point with band energies (5 atoms, 400 k-points, bands at 184 k-points): 22 s on 4 vCPUs (Intel Xeon).", "Together these used 14 vCPU-minutes."]}}